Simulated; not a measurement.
{"formula": "KLaPuBr6", "space_group": "P-31c", "property": "magnetic ground state among collinear orders", "method": {"name": "r²SCAN+rVV10", "program": "dft", "known_error": "On compounds of Ce, Yb and the actinides in our tests, it told rightly whether a magnet has a net moment or is an antiferromagnet in 29 of 41, and gave moments to 30 of 43 that have no magnetic order."}, "notes": ["The moments are spins alone, and a site's is that within a sphere whose radius is about 0.4 of its atom's shortest bond.", "The values with spin–orbit coupling rest on a further run, with no atom moved and the spins started along c. All the others leave it out. A small change in an actinide's spin doesn't show that the coupling matters little.", "A partly filled 5f shell has several states in r²SCAN, and a calculation can end in one that is up to 0.1 eV per atom above the lowest, with another gap and another ranking of the magnetic orders.", "The moments on plutonium are the spins alone, without the orbital moment, which opposes the spin and is usually as large or larger. The real moments on plutonium, and their order, may be quite different, or they may vanish. With five 5f electrons plutonium's real moment is about 1 μB at most, and with six it is zero, so a larger spin here doesn't mean a larger real moment.", "r²SCAN puts the filled 5f levels of plutonium too high and the empty ones too low, so the real gap may be much wider than r²SCAN's, as it was by 1.5 to 2 eV in our tests of three dioxides.", "The ground state's two gaps alone don't show whether spin–orbit coupling has inverted the bands.", "With spin–orbit coupling a gap in r²SCAN+rVV10 is usually too narrow, unless the bands are inverted, so it needn't be nearer the real one than the gap without."], "caution": "Some of these results are doubtful; see the notes after them.", "values": {"magnetic_order": "ferromagnetic", "kind_of_order_is_decided_in_this_method": false, "net_moment_μB_per_formula_unit": 6.0, "magnetisation_T": 0.2, "site_moments_μB": {"La": 0.09, "Pu": 5.44}, "with_spin_orbit": {"sizes_of_spin_moments_μB": {"Pu": 5.25}, "net_spin_moment_μB_per_formula_unit": 5.85}, "without_it_on_the_same_k_points": {"sizes_of_spin_moments_μB": {"Pu": 5.44}, "net_spin_moment_μB_per_formula_unit": 6.0}, "list_of_orders": [{"order": "parallel spins", "energy_meV_per_magnetic_atom": 0}, {"order": "spins opposed in none of the Pu–Pu pairs at 7.67 Å and half at 8.04 Å", "energy_meV_per_magnetic_atom": 0.1}, {"order": "spins opposed in none of the Pu–Pu pairs at 7.67 Å and all at 8.04 Å", "energy_meV_per_magnetic_atom": 0.2}, {"order": "spins opposed in 2/3 of the Pu–Pu pairs at 7.67 Å and 1/3 at 8.04 Å", "energy_meV_per_magnetic_atom": 1.9}]}, "structure": {"cell": {"a": 7.667, "c": 13.433}, "sites": [["K", "2b", 0, 0, 0], ["La", "2c", "1/3", "2/3", 0.25], ["Pu", "2d", "2/3", "1/3", 0.25], ["Br", "12i", 0.0023, 0.3614, 0.1262]], "relaxed_in": "r²SCAN+rVV10", "starting_structure": "a calculated one from the Alexandria database"}, "ground_state": {"method": "r²SCAN+rVV10", "program": "dft", "energy_above_hull_meV_per_atom": 70}, "notes_on_the_results": {"notes": ["By their coarse meshes of k-points, the list's energies can be several meV off.", "The magnetic order is undecided, since the lowest states are too close to rank with confidence. One of them has opposed spins and no net moment, and the values are for another. The spins lie 7.7 Å or more apart and hardly couple, so they would be paramagnetic at all but the lowest temperatures.", "This is the lowest state found from 11 collinear starts. The list's distances and energies, per Pu, are from rougher runs with fewer k-points, on the structure relaxed from parallel spins. The list leaves out further states, from +2.0 up."]}}